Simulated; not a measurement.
{"formula": "La2CrRh3As4", "space_group": "P-4m2", "property": "orbital make-up of the electronic states", "method": {"name": "r²SCAN, with Löwdin's projections of the states", "program": "our DFT code", "known_error": "In our tests on 61 crystals, our DFT code and VASP agreed within 0.05 eV on a centre and 1 point on a share nine times in ten, but another choice of orbitals often changes a share by 10 to 60% of itself, and typically moves a centre by 0.1 eV, or by 0.3 for an early metal's d and 0.7 for a metal's p."}, "notes": ["Our DFT code projects the states on free atoms' orbitals, made orthogonal by Löwdin's method, and our own script averages over energy, so counts and shares are approximate.", "A shell's centre is the mean energy of the middle 80% of its filled states, over all its element's atoms, and its marks are the means around their 10% and 90% points. Its count includes its share of the bonds, so a formally empty shell has one too.", "Energies are from the Fermi level, and states are counted down to −12 eV, or −17 for La 5d, Cr 3d, As 4s and As 4p. A shell may have gaps between its marks, so its centre is a mean and needn't be a level. Weight in a distant band can pull a mark far out, and the centre too.", "Densities of states are of both spins, and are converged to about 5%, except beside narrow peaks and in dips. Those at the Fermi level are averaged over about 0.1 eV, so beside a steep edge they take in its tail.", "The rest of the states lies in shells that aren't named, such as most elements' outer s, or in no orbital, as between the atoms. Most metals' empty p shells aren't projected on, so their neighbours' counts and shares take in part of that weight.", "The d shell of La is wide enough to take in part of the neighbours' states, so its weight in the filled states and at the Fermi level can be too high.", "The f shell of La is empty in the free atom, so its count is mixed in from other states, and its weight in the filled states and at the Fermi level depends much on the projection.", "The remaining notes are on the crystal's structure and ground state.", "r²SCAN puts the magnetic metals Cr, Fe and Co too low in energy beside many of their compounds, so one that has been made can seem unstable, most of all where that element is among its competing phases.", "r²SCAN can give a metal moments that are too large, or that the real one lacks, and can choose the wrong order."], "caution": "The crystal's structure or ground state is in some doubt; see the notes after the results.", "values": {"filled_shells": {"La 5d": {"electrons_per_atom": 2.2, "centre_eV": -2.79, "lower_mark_eV": null, "upper_mark_eV": -0.5}, "La 4f": {"electrons_per_atom": 0.2, "centre_eV": -1.84, "lower_mark_eV": -5.1, "upper_mark_eV": -0.3}, "Cr 3d": {"electrons_per_atom": 4.9, "centre_eV": -2.26, "lower_mark_eV": -4.4, "upper_mark_eV": -1.0}, "Rh 4d": {"electrons_per_atom": 8.3, "centre_eV": -2.87, "lower_mark_eV": -5.2, "upper_mark_eV": -1.1}, "As 4s": {"electrons_per_atom": 1.5, "centre_eV": -11.76, "lower_mark_eV": -12.7, "upper_mark_eV": -7.3}, "As 4p": {"electrons_per_atom": 3.5, "centre_eV": -4.03, "lower_mark_eV": -6.0, "upper_mark_eV": -1.1}}, "states_at_the_fermi_level_per_eV_per_atom": 0.44, "mean_states_per_eV_per_atom_in_ranges_from_the_fermi_level": {"−1.5 to 0 eV": 0.63, "−0.3 to 0 eV": 0.43, "0 to 0.3 eV": 0.47, "0 to 1.5 eV": 0.46}, "shares_at_the_fermi_level_percent": {"Rh 4d": 33, "As 4p": 24, "La 5d": 16, "Cr 3d": 14, "La 4f": 4, "As 4s": 3, "the rest": 5}, "states_at_the_fermi_level_per_eV_per_atom_of_its_element": {"La 5d": 0.36, "La 4f": 0.093, "Cr 3d": 0.61, "Rh 4d": 0.49, "As 4s": 0.038, "As 4p": 0.26}}, "structure": {"cell": {"a": 4.328, "c": 10.1}, "sites": [["La", "2g", 0, 0.5, 0.2599], ["Cr", "1a", 0, 0, 0], ["Rh", "1b", 0.5, 0.5, 0], ["Rh", "2g", 0, 0.5, 0.6138], ["As", "1c", 0.5, 0.5, 0.5], ["As", "1d", 0, 0, 0.5], ["As", "2g", 0, 0.5, 0.8612]], "relaxed_in": "r²SCAN", "starting_structure": "a calculated one from the Alexandria database"}, "ground_state": {"method": "r²SCAN", "program": "our DFT code", "energy_above_hull_meV_per_atom": 24, "magnetic_order": "ferromagnetic", "kind_of_order_is_decided_in_this_method": false}, "notes_on_the_results": {"notes": ["Part of La 5d lies far down, among the s bands, which pull its lower mark down to −8.8 eV, so that isn't given as a value.", "Within 1.5 eV of the Fermi level the density of states, per eV and atom and averaged over about 0.1 eV, is highest (1.02) at the lower end of that range. Within 1.5 eV of the Fermi level it is lowest (0.30) at +0.65 eV.", "The remaining notes are on the crystal's structure and ground state.", "The magnetic order is undecided, since the lowest states are too close to rank with confidence."]}, "run_times": {"this_property": ["Our DFT code, r²SCAN single point with density of states (10 atoms, 256 k-points, 1,575-point k-mesh for the density of states, spin-polarised): 1.7 min on 16 vCPUs (AMD EPYC)."]}}